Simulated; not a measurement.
{"formula": "LiVO2(TeO3)", "space_group": "P2_12_12_1", "property": "piezoelectric response", "method": {"name": "r²SCAN, from the Berry phases and stresses of strained cells, the Born charges and the vibrations at Γ, at 0 K", "program": "dft", "known_error": "In our tests of r²SCAN on three crystals like wurtzite, d₃₃ was 2 to 20% from the measured one, and a soft crystal's coefficients, or those whose electrons' and atoms' parts largely cancel, can be much further off."}, "notes": ["The coefficients are the independent ones of one domain, in Voigt's notation, with x along a and y in the plane of a and b. e is for a held strain, and d for a free crystal.", "The values leave out spin–orbit coupling.", "The remaining notes are on the crystal's structure and ground state.", "In a chromate or an alkali metal's vanadate, the gap in r²SCAN can be too wide, as four were by 15 to 23% in our tests."], "caution": "The crystal's structure or ground state is in some doubt; see the notes after the results.", "structure": {"cell": {"a": 5.131, "b": 8.329, "c": 9.579}, "sites": [["Li", "4a", 0.0372, 0.1197, 0.0263], ["V", "4a", 0.0421, 0.4769, 0.1481], ["Te", "4a", 0.0374, 0.1844, 0.6468], ["O", "4a", 0.1591, 0.5079, 0.3094], ["O", "4a", 0.1644, 0.0233, 0.5315], ["O", "4a", 0.1834, 0.6762, 0.0812], ["O", "4a", 0.2157, 0.1004, 0.8079], ["O", "4a", 0.2128, 0.3246, 0.0895]], "relaxed_in": "r²SCAN", "starting_structure": "a calculated one from the Materials Project"}, "values": {"largest_longitudinal_e_C_per_m2": 0.6, "largest_longitudinal_d_pC_per_N": 9.3, "largest_shear_d_pC_per_N": 24.5, "size_of_hydrostatic_d_pC_per_N": 0.0, "largest_longitudinal_g_mV_m_per_N": 62.1, "largest_thickness_coupling_k2_percent": 2.9, "largest_shear_thickness_coupling_k2_percent": 7.4, "largest_clamped_film_e31f_C_per_m2": 0.77, "largest_harvesting_figure_GPa": 3.2, "e_C_per_m2": {"e14": -0.77, "e25": -0.3, "e36": -0.49}, "d_pC_per_N": {"d14": -24.5, "d25": -7.2, "d36": -16.4}, "elastic_constants_GPa": {"C11": 59.7, "C12": 15.9, "C13": 27.6, "C22": 81.0, "C23": 27.6, "C33": 79.7, "C44": 31.5, "C55": 41.4, "C66": 30.1}}, "ground_state": {"method": "r²SCAN", "program": "dft", "energy_above_hull_meV_per_atom": 0, "magnetic_order": "none"}, "notes_on_the_results": {"notes": ["The longitudinal e is largest in size along (x, y, z) = (0.58, 0.58, 0.58), at −0.60 C/m². Of that, −0.07 comes from the electrons with the atoms held, and −0.53 from the atoms' shifts.", "A plate's most nearly longitudinal thickness vibration has a coupling k² of up to 2.9%, with the plate's normal along (x, y, z) = (0.58, 0.63, 0.53). Along it, the static permittivity with the cell held is 15.8, and the stiffness against stretching is 85 GPa. A shear thickness vibration's k² is up to 7.4%, with the normal along (x, y, z) = (0.69, 0.00, 0.72).", "In a film that its substrate holds in the plane, the transverse coefficient e₃₁,f, which is the charge on its faces for a stretch in the plane, is up to 0.77 C/m² in size, with the film's normal along a. The harvesting figure e₃₁,f²/ε is up to 3.2 GPa, with the normal along a, where the film's relative permittivity is 20.7.", "In size, the largest longitudinal d is 9.3 pC/N, along (x, y, z) = (0.58, 0.58, 0.58). The largest voltage coefficient g of a plate with electrodes on its faces, which is d over the free crystal's permittivity, both along its normal, is 62.1 mV m/N, along (x, y, z) = (0.51, 0.64, 0.57). The largest shear coefficient of any cut is 24.5 pC/N in size, with the field along a, and the shear in the plane normal to the field. The crystal isn't polar, so an equal pressure on all sides gives no polarisation.", "The remaining notes are on the crystal's structure and ground state.", "Learned potentials relaxed some other structures of this formula and put them higher, and DFT didn't calculate them, so one may still be lower."]}, "run_times": {"this_property": ["r²SCAN DFPT Γ-point phonons, permittivity and Born charges with their ground state (32 atoms, 24 k-points, 96-point k-mesh for the field's response in a reduced basis): 28 min on 16 vCPUs (Intel Xeon).", "r²SCAN single point with Berry-phase polarisation (32 atoms, 45 k-points): 2.2 min on 4 vCPUs (AMD EPYC).", "r²SCAN single point with Berry-phase polarisation, 6 runs (32 atoms, 45 k-points): 38 to 44 s each on 16 vCPUs (AMD EPYC), summing to 4.1 min.", "Together these used 8.7 vCPU-hours."]}}